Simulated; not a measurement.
{"formula": "LaB2C2", "space_group": "P4/mbm", "property": "vacancy", "of": {"defect": "B vacancy", "charge": 0}, "method": {"name": "r²SCAN supercell, relaxed in a fixed cell", "program": "dft", "known_error": "In 25 pure metals the vacancy's energy was 0.3 eV from the measured one on average and up to 1.1 eV off; no alloy or metallic compound was checked, and of magnetic compounds only two oxides, whose O vacancies were 0.3 and 0.9 eV too high."}, "notes": ["It is in a supercell of 80 atoms that repeats every 10.8 Å.", "Its cell was run without spin, so no moment was looked for.", "In the compound the chemical potential of B is at most its element's, and wherever it is lower, the vacancy costs less by as much."], "structure": {"cell": {"a": 5.39, "c": 4}, "sites": [["La", "2a", 0, 0, 0], ["B", "4h", 0.1379, 0.6379, 0.5], ["C", "4h", 0.339, 0.839, 0.5]], "relaxed_in": "r²SCAN", "starting_structure": "a measured one from the Crystallography Open Database"}, "values": {"formation_energy_with_its_atom_put_in_its_element_eV": 3.12, "the_same_with_no_atom_moved_eV": 4.76, "element_as": "α-rhombohedral B (space group R-3m)", "change_of_net_moment_muB": null}, "ground_state": {"method": "r²SCAN", "program": "dft", "energy_above_hull_meV_per_atom": 0, "magnetic_order": "none"}, "notes_on_the_results": {"notes": ["Relaxing moves the nearest atoms: 3 C by 0.08 to 0.21 Å outwards.", "A learned potential (PET-OMat) gave DFT its first guess, and found no other low minimum by pushing the atoms around this vacancy."]}, "run_times": {"this_property": ["The learned potential PET-OMat, relaxations of a supercell with a vacancy (79 atoms, 1 defect position): 67 s on 16 vCPUs (AMD EPYC).", "r²SCAN relaxation in a fixed cell, 2 runs (16 k-points): 21 s (80 atoms, 4 steps) and 24 s (79 atoms, 5 steps) on 16 vCPUs (AMD EPYC).", "r²SCAN single point, 2 runs (10 atoms): 9 s (128 k-points) and 29 s (1,600 k-points) on 4 vCPUs (Intel Xeon).", "r²SCAN single point, 2 runs (79 atoms): 15 s (16 k-points) and 1.7 min (200 k-points) on 16 vCPUs (AMD EPYC).", "Together these used 63 vCPU-minutes.", "Its runs, timed or not, include those on the perfect crystal, but not any shared ones behind its element's energy."]}}